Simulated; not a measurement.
{"material": "amorphous SiO₂/largely crystalline HfO₂ with an oxide layer of Mo", "family": "dipole layers between amorphous silica and largely crystalline hafnia", "design": {"dopant": "Mo", "codopant": null, "share": 50}, "added_cations_1e14_per_cm2": {"Mo": 7.26}, "method": "Learned potentials made this structure. NEP89 quenched the two films, and PET-MAD relaxed them, and then, with every mass set to 25 u, melted the middle of the stack at 5000 K, held it at 3200 K for 4.5 ps, cooled it to 1400 K in 9 ps and then to 100 K, and relaxed it. r²SCAN at 500 eV (PAW, Γ point, dipole correction) then relaxed it for up to 12 steps, towards 0.12 eV/Å. Atoms tagged 0 stayed where the potentials put them, and those tagged 2 moved as one body. The undoped stacks' and crystalline oxides' values were calculated beforehand in the DFT code, with the same PAW files. A threshold shift is the vacuum step of a blank, which is the same stack with a layer of HfO₂, less this stack's.", "check_against_measurements": "This method missed its check: for six elements, differences between mean shifts were 0.32 V off, where 0.25 was allowed and predicting no change gives 0.44. That supports a large change's direction, and not its size. The other quantities are unchecked. No measured shift was compared for Mo.", "limits": "There is no silicon channel, gate metal or fixed charge, and the layer was put at the interface by hand. The potentials have no explicit long-range electrostatics. PET-MAD's energies favour large dipoles more than r²SCAN's do, so it probably exaggerates differences between layers. The slab's free faces can set its gap. The melt's height is fixed by an assumed volume for each oxide, which the added thickness mostly repeats.", "note": "This is one small glass. Its step scatters from glass to glass by 0.6 to 1.2 V, depending on the layer, so only the mean of many is a prediction. A state's shares are as the DFT code divides it among the atoms, and another division would give other shares.", "zero_of_the_shifts": "The blank only adds HfO₂ to HfO₂, which should shift nothing, yet its vacuum step lies 0.26 ± 0.05 V from that of the stack with no layer, for an unknown cause. So the zero of these shifts is unsure by about that much, and those from the blank were mostly more negative than the measured ones. This layer's mean shift is negative from the blank and positive from the stack with no layer, so the calculation doesn't show which way it moves a threshold.", "threshold_shift_of_all_cells_V": {"mean": -0.252, "standard_error": 0.083, "cells": 124, "mean_from_the_stack_with_no_layer": 0.008}, "r2SCAN": {"vacuum_step_hafnia_less_silica_eV": -0.756, "slab_gap_eV": 2.38, "highest_filled_state_shares": {"O": 0.95, "Si": 0.0, "Hf": 0.05, "Mo": 0.0}, "lowest_empty_state_shares": {"O": 0.4, "Si": 0.01, "Hf": 0.02, "Mo": 0.57}, "threshold_shift_V": -0.863, "largest_force_left_eV_per_angstrom": 0.032, "dopants": {"Mo": {"effective_coordination_number": 4.07, "oxygen_bond_angstrom": 1.799, "share_of_its_oxygens_on_Si": 0.18, "share_of_its_oxygens_on_Hf": 0.5}}, "Si_O_Si_bridges": 45, "oxygens_on_one_Si": 6, "O_O_bonds": 0}, "structure_from_the_learned_potentials": {"cell_angstrom": [10.5, 10.5, 31.0], "elements": "O O O O O O Si Si O Si Si O Si Si O O O Si O O O O O Si O Si O O O O O O Si O O Si Si Si O Si O O O O Si O O O Si O O Si Si Si O Si O O O Si O Si O O O Si O O O Si O O O Hf O Hf O O Hf O O O O O Hf Hf O O O O O O Hf O Hf O O O O Hf O O O O O O Hf Hf Hf Hf O O Hf O O O Hf Hf O O O Hf O O O Hf Hf Hf O Hf O O O Hf Hf O O Hf O O O O O Hf Mo O O Mo O Mo O O O Mo O O O O O Mo O O O O O Mo O O Mo O O Mo O O O O", "tags": "01001011010111000000111110000110010111011001010100001110001000111111111121122112221212221211211211112221111212112222212221212222212112111211211111111111111111111111111111111111", "positions_angstrom": [[6.141, 8.973, 7.42], [9.701, 5.378, 11.136], [9.391, 1.949, 9.179], [10.166, 5.298, 6.373], [0.962, 7.798, 9.981], [6.963, 2.756, 8.532], [8.35, 3.172, 9.276], [2.155, 10.458, 12.68], [1.742, 6.793, 5.601], [4.005, 9.484, 10.753], [8.683, 5.002, 6.98], [9.001, 0.297, 11.256], [8.242, 4.769, 11.477], [3.873, 9.664, 15.283], [5.403, 3.307, 6.574], [3.148, 7.397, 7.778], [1.824, 9.548, 8.103], [3.17, 6.574, 6.374], [3.683, 3.306, 8.552], [4.172, 9.455, 9.169], [3.183, 0.174, 11.44], [7.929, 4.852, 13.063], [7.817, 8.433, 11.145], [3.144, 3.895, 10.038], [5.501, 9.608, 11.311], [0.199, 6.823, 6.124], [8.494, 9.266, 6.696], [4.538, 7.1, 5.645], [6.724, 8.22, 5.124], [2.885, 2.728, 11.109], [4.331, 4.838, 10.686], [7.877, 6.436, 6.758], [0.592, 8.653, 8.69], [1.728, 4.762, 10.057], [10.077, 9.801, 9.173], [9.048, 0.416, 9.634], [1.678, 7.9, 11.421], [6.557, 8.97, 14.072], [7.638, 0.006, 8.934], [6.243, 8.181, 11.424], [5.431, 9.756, 14.883], [3.407, 5.007, 6.625], [8.854, 4.558, 8.553], [1.326, 6.486, 12.075], [5.357, 8.448, 6.063], [7.013, 5.426, 10.666], [4.016, 9.436, 6.405], [1.696, 1.547, 17.907], [8.147, 7.855, 5.914], [7.968, 3.675, 6.294], [6.979, 1.038, 6.586], [7.304, 10.127, 7.407], [2.081, 2.753, 12.532], [5.547, 5.679, 10.031], [7.407, 10.076, 13.229], [4.506, 4.257, 7.541], [0.11, 7.644, 7.526], [5.345, 5.358, 8.454], [2.635, 5.538, 14.138], [3.329, 9.028, 7.853], [9.567, 7.525, 5.146], [6.842, 2.643, 6.922], [8.192, 3.27, 10.883], [9.492, 3.714, 16.122], [3.269, 8.104, 11.243], [8.484, 9.56, 12.132], [9.501, 8.65, 13.04], [2.929, 10.143, 14.068], [5.508, 7.262, 10.326], [0.793, 5.128, 11.376], [1.213, 9.224, 12.233], [1.326, 1.331, 12.77], [10.345, 3.582, 25.874], [4.843, 6.727, 21.737], [5.262, 4.441, 14.218], [10.344, 10.272, 24.348], [5.094, 9.154, 24.061], [5.567, 8.354, 20.804], [6.485, 4.149, 20.209], [5.093, 6.432, 23.862], [5.094, 3.902, 24.052], [6.842, 3.583, 25.871], [4.769, 2.866, 20.283], [8.594, 9.157, 24.056], [5.161, 10.234, 21.108], [6.844, 5.021, 24.342], [10.346, 6.388, 25.814], [10.342, 1.139, 25.825], [6.842, 9.04, 17.905], [1.593, 9.152, 24.057], [0.749, 7.513, 19.827], [7.252, 3.213, 18.67], [1.593, 7.68, 25.445], [3.146, 7.754, 21.719], [0.14, 3.905, 20.375], [8.595, 3.907, 24.06], [10.426, 5.139, 22.169], [7.256, 4.944, 16.128], [10.324, 2.386, 21.582], [7.658, 7.461, 18.784], [5.102, 1.181, 23.864], [8.594, 6.434, 23.859], [3.341, 8.828, 25.876], [6.866, 0.06, 22.19], [1.805, 9.025, 17.79], [0.94, 3.9, 12.423], [8.43, 4.479, 17.829], [1.594, 2.433, 25.45], [10.179, 9.168, 20.626], [5.093, 7.681, 25.448], [4.662, 5.26, 20.359], [10.404, 10.461, 22.235], [10.346, 5.019, 24.342], [3.344, 6.386, 25.818], [1.598, 6.429, 23.86], [10.342, 8.829, 25.872], [3.344, 10.266, 24.347], [0.29, 7.653, 17.892], [6.843, 6.389, 25.816], [6.844, 8.83, 25.874], [8.595, 1.187, 23.864], [1.648, 1.113, 21.685], [1.596, 3.9, 24.056], [4.513, 2.706, 16.253], [3.345, 3.58, 25.873], [3.345, 5.018, 24.343], [8.593, 7.684, 25.444], [5.095, 2.435, 25.446], [3.346, 1.138, 25.817], [8.459, 1.398, 21.826], [1.59, 1.18, 23.867], [3.386, 0.055, 22.124], [3.264, 5.251, 22.286], [6.844, 10.272, 24.349], [8.765, 6.317, 21.769], [6.78, 5.74, 18.82], [9.325, 9.026, 18.63], [8.594, 2.434, 25.451], [3.142, 2.746, 22.337], [10.344, 7.734, 22.115], [6.848, 1.14, 25.825], [6.815, 5.629, 21.994], [8.303, 7.88, 20.617], [1.561, 6.646, 21.69], [3.688, 3.852, 15.345], [3.108, 2.93, 13.759], [1.821, 3.492, 16.01], [3.337, 3.752, 20.926], [6.062, 7.803, 13.016], [2.556, 0.066, 18.252], [1.319, 10.36, 20.057], [6.382, 0.57, 19.549], [9.112, 6.486, 17.791], [0.363, 2.699, 16.653], [3.753, 5.323, 16.336], [10.197, 3.362, 18.452], [1.825, 5.057, 20.315], [3.58, 10.487, 16.65], [8.891, 0.343, 20.136], [2.371, 6.752, 15.331], [1.165, 7.734, 14.533], [7.635, 8.194, 15.032], [8.892, 4.99, 20.112], [0.101, 1.262, 15.823], [1.984, 2.638, 20.199], [7.77, 10.492, 18.588], [9.564, 6.228, 14.817], [3.883, 0.124, 19.409], [6.995, 4.184, 14.547], [8.147, 1.022, 17.318], [3.678, 8.052, 15.536], [9.467, 7.9, 14.739], [7.233, 2.534, 14.657], [10.05, 8.683, 16.196], [1.36, 6.335, 16.793], [7.386, 2.931, 21.511]]}, "structure_after_r2SCAN": {"cell_angstrom": [10.5, 10.5, 31.0], "elements": "O O O O O O Si Si O Si Si O Si Si O O O Si O O O O O Si O Si O O O O O O Si O O Si Si Si O Si O O O O Si O O O Si O O Si Si Si O Si O O O Si O Si O O O Si O O O Si O O O Hf O Hf O O Hf O O O O O Hf Hf O O O O O O Hf O Hf O O O O Hf O O O O O O Hf Hf Hf Hf O O Hf O O O Hf Hf O O O Hf O O O Hf Hf Hf O Hf O O O Hf Hf O O Hf O O O O O Hf Mo O O Mo O Mo O O O Mo O O O O O Mo O O O O O Mo O O Mo O O Mo O O O O", "tags": "01001011010111000000111110000110010111011001010100001110001000111111111121122112221212221211211211112221111212112222212221212222212112111211211111111111111111111111111111111111", "positions_angstrom": [[6.141, 8.973, 7.42], [9.661, 5.293, 11.243], [9.391, 1.949, 9.179], [10.166, 5.298, 6.373], [0.971, 7.765, 9.958], [6.963, 2.756, 8.532], [8.351, 3.168, 9.275], [2.159, 10.328, 12.746], [1.742, 6.793, 5.601], [4.056, 9.41, 10.762], [8.683, 5.002, 6.98], [8.96, 0.316, 11.27], [8.207, 4.64, 11.56], [3.758, 9.503, 15.402], [5.403, 3.307, 6.574], [3.148, 7.397, 7.778], [1.824, 9.548, 8.103], [3.17, 6.574, 6.374], [3.683, 3.306, 8.552], [4.172, 9.455, 9.169], [3.262, 0.048, 11.571], [7.876, 4.602, 13.138], [7.916, 8.396, 11.372], [3.118, 3.849, 10.039], [5.569, 9.548, 11.264], [0.199, 6.823, 6.124], [8.494, 9.266, 6.696], [4.538, 7.1, 5.645], [6.724, 8.22, 5.124], [2.91, 2.662, 11.108], [4.268, 4.846, 10.669], [7.877, 6.436, 6.758], [0.592, 8.653, 8.69], [1.664, 4.648, 10.05], [10.077, 9.801, 9.173], [9.044, 0.414, 9.648], [1.724, 7.796, 11.381], [6.495, 9.031, 14.149], [7.638, 0.006, 8.934], [6.316, 8.144, 11.514], [5.306, 9.699, 14.978], [3.407, 5.007, 6.625], [8.854, 4.558, 8.553], [1.374, 6.378, 12.032], [5.357, 8.448, 6.063], [6.964, 5.268, 10.74], [4.016, 9.436, 6.405], [1.526, 1.159, 18.089], [8.147, 7.855, 5.914], [7.968, 3.675, 6.294], [6.979, 1.038, 6.586], [7.304, 10.127, 7.407], [2.081, 2.637, 12.521], [5.544, 5.633, 10.056], [7.271, 10.15, 13.252], [4.506, 4.257, 7.541], [0.11, 7.644, 7.526], [5.345, 5.358, 8.454], [2.553, 5.348, 14.193], [3.329, 9.028, 7.853], [9.567, 7.525, 5.146], [6.842, 2.643, 6.922], [8.204, 3.181, 10.885], [9.475, 3.339, 16.303], [3.313, 8.006, 11.174], [8.474, 9.66, 12.272], [9.549, 9.052, 13.338], [2.812, 10.027, 14.199], [5.63, 7.207, 10.394], [0.765, 5.021, 11.394], [1.262, 9.078, 12.248], [1.331, 1.209, 12.744], [10.275, 3.183, 26.097], [4.786, 6.334, 21.961], [5.239, 4.239, 14.346], [10.273, 9.873, 24.572], [5.023, 8.755, 24.284], [5.487, 7.995, 21.072], [6.42, 3.742, 20.397], [5.023, 6.033, 24.085], [5.024, 3.504, 24.275], [6.771, 3.184, 26.094], [4.729, 2.459, 20.531], [8.523, 8.758, 24.279], [5.108, 9.881, 21.329], [6.773, 4.622, 24.565], [10.276, 5.989, 26.037], [10.271, 0.74, 26.048], [6.832, 8.616, 18.102], [1.522, 8.754, 24.28], [0.707, 7.118, 20.024], [7.188, 2.834, 18.832], [1.522, 7.281, 25.669], [3.075, 7.333, 21.954], [0.088, 3.501, 20.571], [8.524, 3.508, 24.283], [10.367, 4.727, 22.381], [7.286, 4.65, 16.251], [10.262, 1.982, 21.776], [7.646, 7.028, 18.973], [5.031, 0.782, 24.088], [8.523, 6.036, 24.082], [3.27, 8.429, 26.099], [6.802, -0.321, 22.409], [1.844, 8.595, 18.043], [0.935, 3.781, 12.422], [8.393, 4.077, 17.999], [1.523, 2.034, 25.673], [10.118, 8.756, 20.84], [5.022, 7.282, 25.672], [4.594, 4.868, 20.579], [10.341, 10.056, 22.447], [10.275, 4.62, 24.566], [3.274, 5.987, 26.041], [1.528, 6.031, 24.083], [10.271, 8.431, 26.096], [3.273, 9.868, 24.571], [0.254, 7.281, 18.086], [6.772, 5.99, 26.04], [6.774, 8.432, 26.097], [8.524, 0.788, 24.088], [1.582, 0.727, 21.902], [1.525, 3.501, 24.279], [4.462, 2.487, 16.29], [3.274, 3.181, 26.096], [3.274, 4.619, 24.566], [8.522, 7.286, 25.667], [5.025, 2.036, 25.67], [3.276, 0.739, 26.04], [8.41, 0.991, 22.048], [1.519, 0.781, 24.09], [3.315, -0.332, 22.318], [3.206, 4.841, 22.505], [6.773, 9.874, 24.572], [8.699, 5.902, 21.98], [6.733, 5.34, 19.008], [9.303, 8.618, 18.83], [8.524, 2.035, 25.674], [3.079, 2.354, 22.581], [10.275, 7.324, 22.321], [6.778, 0.741, 26.048], [6.748, 5.225, 22.205], [8.239, 7.461, 20.812], [1.496, 6.236, 21.9], [3.612, 3.642, 15.42], [3.079, 2.794, 13.776], [1.794, 3.165, 16.133], [3.286, 3.352, 21.166], [6.037, 7.828, 13.108], [2.454, -0.302, 18.476], [1.24, 9.982, 20.245], [6.302, 0.166, 19.737], [9.119, 6.067, 17.985], [0.363, 2.328, 16.804], [3.677, 5.114, 16.393], [10.169, 3.016, 18.621], [1.773, 4.648, 20.521], [3.433, 10.217, 16.817], [8.811, -0.09, 20.359], [2.269, 6.576, 15.364], [1.079, 7.579, 14.568], [7.631, 8.39, 15.133], [8.842, 4.605, 20.314], [0.088, 0.943, 15.893], [1.939, 2.229, 20.416], [7.71, 10.085, 18.803], [9.322, 6.296, 14.655], [3.797, -0.232, 19.601], [6.968, 3.951, 14.65], [8.127, 0.608, 17.539], [3.59, 7.874, 15.57], [9.435, 7.96, 14.856], [7.177, 2.297, 14.754], [10.072, 8.413, 16.424], [1.279, 6.082, 16.802], [7.366, 2.53, 21.679]]}, "run_times": ["melt and quench of 2 cells with the learned potential PET-MAD, 64 runs (176 atoms): 2,245 to 7,920 s each on 4 vCPUs (AMD EPYC, Intel Xeon).", "r²SCAN relaxation, 128 runs (176 atoms): 134 to 1,519 s each on 16 vCPUs (AMD EPYC, Intel Xeon).", "HSE06 single point, 4 runs (176 atoms): 613 to 1,022 s each on 16 vCPUs (AMD EPYC, Intel Xeon)."]}